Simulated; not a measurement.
{"formula": "Mg4TeSe3", "space_group": "R3m", "property": "relaxed structure and formation energy", "method": {"name": "r²SCAN+rVV10", "program": "dft", "known_error": "On compounds with a large volume per atom in our tests, it missed measured formation enthalpies by 0.06 eV per atom and volumes by 1.7% on average. Its competing phases and elements may have used one too. Put on one zero, their energies agreed within 0.13 meV per atom in nine of ten, but about one magnetic run in fifty ended in another state."}, "notes": ["A learned potential took the relaxation's first steps, and DFT finished it. No distortion of lower symmetry was looked for, except any that an order of spins or orbitals brings, so the crystal may be unstable against one.", "The values with spin–orbit coupling rest on a further run, with no atom moved. All the others leave it out.", "The hull is built from a list of measured and predicted phases of these elements, in the same method. Most of those were relaxed by a learned potential and then loosely by DFT, which in a few left the potential's cell as it was.", "A label such as Mg1 counts that element's sites, in the structure's order.", "The formation energy is relative to hcp Mg, trigonal Te and trigonal Se.", "Our list of phases has no other structure of this formula, so none was compared.", "The gap in r²SCAN+rVV10 is typically 20 to 30% too narrow, by our tests.", "With spin–orbit coupling a gap in r²SCAN+rVV10 is usually too narrow, so it needn't be nearer the real one than the gap without."], "values": {"formation_energy_eV_per_atom": -1.325, "energy_above_hull_meV_per_atom": 37, "cohesive_energy_eV_per_atom": 3.56, "band_gap_eV": 2.17, "gap_is_direct": true, "least_direct_gap_eV": 2.17, "density_g_per_cm3": 3.45, "volume_Å3_per_atom": 27.76, "magnetic_order": "none", "formation_energy_with_spin_orbit_eV_per_atom": -1.321, "band_gap_with_spin_orbit_eV": 1.9, "least_direct_gap_with_spin_orbit_eV": 1.9, "dimensions_of_bonding": 3, "is_polar": true, "nearest_neighbours_Å": {"Mg–Se": 2.57, "Mg–Te": 2.72}, "neighbours": {"Mg1": "1 Se at 2.57 Å and 3 Te at 2.72 Å [MgSeTe₃ tetrahedron, angles 104 to 115°]", "Mg2": "3 Se at 2.60 Å and 1 Te at 2.78 Å [MgSe₃Te tetrahedron]", "Mg3 and Mg4": "4 Se at 2.57 to 2.60 Å [MgSe₄ tetrahedron]", "Te": "4 Mg (3 at 2.72 and 1 at 2.78 Å)", "Se1, Se2 and Se3": "4 Mg at 2.57 to 2.60 Å"}, "lowest_mixture_of_other_formulas": [{"formula": "MgSe", "space_group": "Fm-3m", "share_of_atoms": 0.75, "formation_energy_eV_per_atom": -1.473, "structure_is_from": "the Materials Project"}, {"formula": "MgTe", "space_group": "P6_3mc", "share_of_atoms": 0.25, "formation_energy_eV_per_atom": -1.029, "structure_is_from": "the Materials Project"}], "energy_above_that_mixture_meV_per_atom": 37}, "structure": {"cell": {"a": 4.278, "c": 42.023}, "sites": [["Mg", "3a", 0, 0, 0], ["Mg", "3a", 0, 0, 0.2403], ["Mg", "3a", 0, 0, 0.4936], ["Mg", "3a", 0, 0, 0.7467], ["Te", "3a", 0, 0, 0.3065], ["Se", "3a", 0, 0, 0.0611], ["Se", "3a", 0, 0, 0.5547], ["Se", "3a", 0, 0, 0.8078]], "relaxed_in": "r²SCAN+rVV10", "before_relaxation": {"source": "a calculated one, made by putting other elements into a structure from the Materials Project or the Crystallography Open Database and relaxing it with the learned potential PET-OMat", "space_group": "R3m", "cell": {"a": 4.331, "c": 42.46}, "sites": [["Mg", "3a", 0, 0, 0], ["Mg", "3a", 0, 0, 0.2406], ["Mg", "3a", 0, 0, 0.4936], ["Mg", "3a", 0, 0, 0.7467], ["Te", "3a", 0, 0, 0.3067], ["Se", "3a", 0, 0, 0.0612], ["Se", "3a", 0, 0, 0.5548], ["Se", "3a", 0, 0, 0.8079]]}}, "notes_on_the_results": {"notes": ["Through its 3 Te and 1 Se, Mg1 shares corners with 12 Mg (Mg–Se/Te–Mg 104 to 115°). Through its 1 Te and 3 Se, Mg2 shares corners with 12 Mg (Mg–Se/Te–Mg 108 to 115°). Through their 4 Se, Mg3 and Mg4 each share corners with 12 Mg (Mg–Se–Mg 108 to 111°).", "The relaxed crystal is itself among the listed phases, one from Alexandria.", "No moments survive from a start with parallel spins.", "The band gap is direct, at Γ."]}, "run_times": {"relaxation_and_ground_state": ["The learned potential PET-MAD, first guess at the structure, which DFT may not use (8 atoms): 8 s on 4 vCPUs (Intel Xeon).", "r²SCAN+rVV10 single point, 3 runs (8 atoms): from 7 s (196 k-points) to 11 s (49 k-points, spin-polarised) on 4 vCPUs (Intel Xeon 6975P-C), summing to 25 s.", "r²SCAN+rVV10 relaxation (8 atoms, 49 k-points, 5 steps): 8 s on 4 vCPUs (Intel Xeon 6975P-C).", "r²SCAN+rVV10 single point with band energies, 2 runs (8 atoms, 49 k-points): 9 s (bands at 8 k-points) and 11 s (bands at 41 k-points) on 4 vCPUs (Intel Xeon 6975P-C).", "r²SCAN+rVV10+SOC single point with band energies, 2 runs (8 atoms, 49 k-points): 15 s (bands at 6 k-points) and 17 s (with a search for the band edges over many further k-points) on 4 vCPUs (AMD EPYC).", "Together these used 6.2 vCPU-minutes."]}}